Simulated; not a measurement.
{"formula": "FeTiO3", "space_group": "P1", "property": "each d shell's own U and V, and the gap and moments with them", "method": {"name": "linear response for U and V in r²SCAN, starting from the crystal as relaxed in r²SCAN+U (U = 2.5 eV on Fe and 1.4 eV on Ti)", "program": "dft", "settings": {"element": "Fe"}, "run_in": "r²SCAN+U+V", "as_run": ["The DFT code calculated U and V by linear response in r²SCAN, from small finite shifts of the levels, in the ground state's magnetic order and with no atom moved, and repeated that until they were self-consistent."], "by_quantity": ["band gap, spin moment of Fe: r²SCAN with its own U and V"], "in_general": "U, the repulsion within a d shell, and V, that with the ligands' p shells, come from their occupations' response to shifted levels, self-consistently in r²SCAN, on the ground state's structure and magnetic order. A U belongs to its functional and orbitals, here the 2+ ions'. Gaps missed measured ones by 0.4 eV on average in chlorides, bromides and chalcogenides, and 1 in oxides. MnF₂'s is over 3 eV too narrow. The DFT code calculates the states, their responses and each U and V. Our own scripts take means, gaps and orbitals' shares from its outputs, and the middle of any V that it gives only as a range.", "caveats": ["U and V are calculated, but the orbitals on which they act were chosen here partly for giving gaps nearer to some measured ones, perhaps including this crystal's."]}, "notes": ["The DFT code calculated U and V by linear response in r²SCAN, from small finite shifts of the levels, in the ground state's magnetic order and with no atom moved, and repeated that until they were self-consistent."], "structure": {"cell": {"a": 5.078, "b": 5.108, "c": 5.515, "alpha": 116.76, "beta": 90.01, "gamma": 119.75}, "sites": [["Fe", "1a", 0, 0, 0], ["Fe", "1a", 0.2949, 0.5789, 0.8706], ["Ti", "1a", 0.501, 0.9979, 0.497], ["Ti", "1a", 0.7912, 0.5811, 0.374], ["O", "1a", 0.0818, 0.7764, 0.1919], ["O", "1a", 0.2027, 0.8017, 0.6663], ["O", "1a", 0.426, 0.5145, 0.2059], ["O", "1a", 0.585, 0.4562, 0.6677], ["O", "1a", 0.6946, 0.1242, 0.2058], ["O", "1a", 0.8633, 0.0686, 0.6753]], "relaxed_in": "r²SCAN+U (U = 2.5 eV on Fe and 1.4 eV on Ti)", "starting_structure": "a measured one from the Crystallography Open Database"}, "values": {"mean_U_by_linear_response_in_r²SCAN_in_eV": 6.81, "mean_V_to_the_ligands_by_linear_response_in_r²SCAN_in_eV": 0.95, "band_gap_by_r²SCAN+U+V_in_eV": 4.57, "band_gap_by_r²SCAN+U_with_its_own_U_and_no_V_in_eV": 4.12, "largest_moment_of_an_atom_by_r²SCAN+U+V_in_μB": 3.46}, "notes_on_the_results": {"notes": ["U: Fe1 6.81, Fe2 6.81, Ti1 5.80 and Ti2 5.79 eV. V: Fe–O 1.22 eV at 2.03 Å and 0.74 eV at 2.26 Å, with 0.80 to 1.19 eV at lengths between; Ti–O 1.24 eV at 1.86 Å and 0.96 eV at 2.13 Å, with 0.96 to 1.25 eV at lengths between.", "Raising the d levels of one Fe atom drives electrons out of its shell at 0.0398 per eV with the potential held, and at 0.0318 once the other electrons have responded. U is roughly the difference of those two rates' reciprocals.", "Occupations of the natural d orbitals, out of 1: Fe1, 6.15 electrons, majority 1.00 × 5 and minority 0.98, 0.09, 0.06, 0.02 × 2; Fe2, 6.15 electrons, majority 1.00 × 5 and minority 0.98, 0.09, 0.06, 0.02 × 2; Ti2, 1.90 electrons, 0.28 × 2, 0.13 × 3 of each spin. The other atoms' are left out.", "Band gap: U and V give 4.57 eV, the same U alone gives 4.12 eV, and plain r²SCAN gives 0.64 eV.", "Moments within atomic spheres, with U and V, with the same U alone and with neither, in turn: Fe1 3.46, 3.48 and 3.41; Fe2 3.45, 3.47 and 3.40 μB.", "Within 0.3 eV of the k-mesh's band edges, the valence band is 53% O p, 43% Fe d and 3% Ti d, and the conduction band 83% Ti d, 8% O p and 3% Fe d. Here d is counted on the 2+ ions' orbitals. So large a U sinks the filled d levels too far: the top came out mostly O p even in oxides whose real top is a 3d shell's, such as LiCoO₂, so this can't show whether the real top is d or p."]}, "run_times": {"this_calculation": ["r²SCAN+U+V self-consistent Hubbard parameters by finite-difference linear response in the cell and a supercell, with ground states and bands (160 atoms, 2 k-points, spin-polarised): 5.2 h on 60 vCPUs (AMD EPYC)."]}}